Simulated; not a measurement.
{"formula": "Ag6Ga2Al", "space_group": "P-1", "property": "Bader charges", "method": {"name": "r²SCAN, with Bader's analysis of the density", "program": "our DFT code", "known_error": "In our tests on over 100 crystals, our DFT code's and VASP's mean charges of an element differed by 0.01 e in the median, and by about 0.3 e at most, in perchlorates, where our DFT code's match a calculation with all the electrons."}, "notes": ["Sites are numbered by element in the order of the structure's list, and are given only where an element's atoms differ by 0.05 e or more.", "A Bader charge is not an oxidation state: in a salt it's usually smaller, and in an alloy it also counts how the atoms share the space.", "Our own script averages the atoms' charges, and gives any maximum of the density on a bond between two like atoms of a non-metal or metalloid to those atoms.", "Electrons between the atoms, as in an electride, count as an atom's unless the density has a maximum there."], "values": {"mean_charges_e": {"Ag": -0.19, "Ga": 0.06, "Al": 1.01}, "charges_of_unlike_sites_e": {"Ag1": -0.15, "Ag2": -0.2, "Ag3": -0.22}, "mean_basin_volumes_Å3": {"Ag": 17.9, "Ga": 16.0, "Al": 11.6}}, "structure": {"cell": {"a": 5.06, "b": 5.033, "c": 6.208, "alpha": 84.05, "beta": 76.15, "gamma": 80.37}, "sites": [["Ag", "2i", 0.1159, 0.2269, 0.5604], ["Ag", "2i", 0.3385, 0.6825, 0.6825], ["Ag", "2i", 0.4337, 0.8694, 0.2136], ["Ga", "2i", 0.2048, 0.4371, 0.1193], ["Al", "1a", 0, 0, 0]], "relaxed_in": "r²SCAN", "starting_structure": "a calculated one from the Alexandria database"}, "ground_state": {"method": "r²SCAN", "program": "our DFT code", "energy_above_hull_meV_per_atom": 44, "magnetic_order": "none"}, "run_times": {"this_property": ["Our DFT code, r²SCAN single point with Bader charges (9 atoms, 600 k-points): 13 s on 16 vCPUs (AMD EPYC)."]}}